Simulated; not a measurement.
{"formula": "Ni4Cu4Ga", "space_group": "I4/mmm", "property": "orbital make-up of the electronic states", "method": {"name": "r²SCAN, with Löwdin's projections of the states", "program": "our DFT code", "known_error": "In our tests on 61 crystals, our DFT code and VASP agreed within 0.05 eV on a centre and 1 point on a share nine times in ten, but another choice of orbitals often changes a share by 10 to 60% of itself, and typically moves a centre by 0.1 eV, or by 0.3 for an early metal's d and 0.7 for a metal's p."}, "notes": ["Our DFT code projects the states on free atoms' orbitals, made orthogonal by Löwdin's method, and our own script averages over energy, so counts and shares are approximate.", "A shell's centre is the mean energy of the middle 80% of its filled states, over all its element's atoms, and its marks are the means around their 10% and 90% points. Its count includes its share of the bonds, so a formally empty shell has one too.", "Energies are from the Fermi level, and states are counted down to −12 eV, or −17 for Ga 4s and Ga 4p. A shell may have gaps between its marks, so its centre is a mean and needn't be a level. Weight in a distant band can pull a mark far out, and the centre too.", "Densities of states are of both spins, and are converged to about 5%, except beside narrow peaks and in dips. Those at the Fermi level are averaged over about 0.1 eV, so beside a steep edge they take in its tail.", "The rest of the states lies in shells that aren't named, such as most elements' outer s, or in no orbital, as between the atoms. Most metals' empty p shells aren't projected on, so their neighbours' counts and shares take in part of that weight."], "caution": "The crystal's structure or ground state is in some doubt; see the notes after the results.", "structure": {"cell": {"a": 7.449, "c": 3.623}, "sites": [["Ni", "8i", 0.3372, 0, 0], ["Cu", "8h", 0.331, 0.331, 0], ["Ga", "2a", 0, 0, 0]], "relaxed_in": "r²SCAN", "starting_structure": "a calculated one from the Alexandria database"}, "values": {"filled_shells": {"Ni 3d": {"electrons_per_atom": 8.9, "centre_eV": -1.76, "lower_mark_eV": -3.8, "upper_mark_eV": -0.5}, "Cu 3d": {"electrons_per_atom": 9.7, "centre_eV": -3.19, "lower_mark_eV": -4.5, "upper_mark_eV": -1.6}, "Ga 4s": {"electrons_per_atom": 1.3, "centre_eV": -7.43, "lower_mark_eV": -10.0, "upper_mark_eV": -1.8}, "Ga 4p": {"electrons_per_atom": 2.7, "centre_eV": -4.43, "lower_mark_eV": -7.3, "upper_mark_eV": -1.2}}, "states_at_the_fermi_level_per_eV_per_atom": 0.53, "mean_states_per_eV_per_atom_in_ranges_from_the_fermi_level": {"−1.5 to 0 eV": 1.65, "−0.3 to 0 eV": 0.58, "0 to 0.3 eV": 0.55, "0 to 1.5 eV": 0.38}, "shares_at_the_fermi_level_percent": {"Ni 3d": 69, "Cu 3d": 10, "Ga 4p": 6, "Ga 4s": 1, "the rest": 14}, "states_at_the_fermi_level_per_eV_per_atom_of_its_element": {"Ni 3d": 0.82, "Cu 3d": 0.12, "Ga 4s": 0.065, "Ga 4p": 0.27}}, "ground_state": {"method": "r²SCAN", "program": "our DFT code", "energy_above_hull_meV_per_atom": 65, "magnetic_order": "antiferromagnetic", "kind_of_order_is_decided_in_this_method": false}, "notes_on_the_results": {"notes": ["Within 1.5 eV of the Fermi level the density of states, per eV and atom and averaged over about 0.1 eV, is highest (2.39) at −1.30 eV. Within 1.5 eV of the Fermi level it is lowest (0.27) at +1.40 eV.", "The remaining notes are on the crystal's structure and ground state.", "The magnetic order is undecided, since the lowest states are too close to rank with confidence. Only some starts reach its moments, and DFT often gives such a metal moments that the real one lacks, so this one's may not be real."]}, "run_times": {"this_property": ["Our DFT code, r²SCAN single point with density of states (18 atoms, 250 k-points, 1,458-point k-mesh for the density of states, spin-polarised): 1.9 min on 16 vCPUs (AMD EPYC)."]}}